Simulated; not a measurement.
{"formula": "Eu9MgB20O41S2", "space_group": "P6_3/m", "property": "relaxed structure and ground state", "method": {"name": "RPBE", "program": "dft", "in_general": "The crystal is relaxed with density functional theory in a plane-wave PAW code, using RPBE, a GGA functional, with spin. DFT starts from a learned potential's guess (PET-MAD or PET-OMat) where that lies near the starting structure, and from the starting structure too where the guess goes far. A few collinear magnetic orders are tried wherever a moment survives, and the relaxation keeps the starting symmetry unless such an order lowers it. All this is at 0 K, for perfectly ordered crystals, without zero-point energy, spin–orbit coupling, a Hubbard U or long-range dispersion forces.", "caveats": ["The ground state's runs didn't search the filling of the open d or f shell, so a state of lower energy, perhaps with a gap, may have been missed."]}, "notes": ["Eu's 4f electrons are in the valence. Functionals often place such levels poorly, and we haven't tested RPBE on them."], "caution": "Some of these results are doubtful; see the notes after them.", "values": {"volume_Å3_per_atom": 10.81, "density_g_per_cm3": 4.9, "formation_energy_eV_per_atom": -2.457, "band_gap_eV": 0.0, "magnetic_order": "ferromagnetic", "net_spin_moment_μB_per_formula_unit": 57.0, "largest_atomic_spin_moment_μB": 6.37}, "structure": {"cell": {"a": 8.446, "c": 25.544}, "sites": [["Eu", "6h", 0.0831, 0.3186, 0.25], ["Eu", "12i", 0.1145, 0.7692, 0.6004], ["Mg", "2b", 0, 0, 0], ["B", "4f", "1/3", "2/3", 0.5256], ["B", "12i", 0.1374, 0.5029, 0.7001], ["B", "12i", 0.136, 0.7301, 0.0408], ["B", "12i", 0.1461, 0.6291, 0.1353], ["O", "4f", "1/3", "2/3", 0.5828], ["O", "6h", 0.4233, 0.3923, 0.25], ["O", "12i", 0.0259, 0.3977, 0.6559], ["O", "12i", 0.0821, 0.8555, 0.0534], ["O", "12i", 0.1166, 0.5986, 0.077], ["O", "12i", 0.1808, 0.6972, 0.6962], ["O", "12i", 0.1863, 0.4829, 0.1525], ["O", "12i", 0.2029, 0.7295, 0.5091], ["S", "4e", 0, 0, 0.1874]], "relaxed_in": "RPBE", "starting_structure": "a measured one from the Crystallography Open Database", "before_relaxation": {"space_group": "P6_3/m", "cell": {"a": 8.271, "c": 24.919}, "sites": [["Eu", "6h", 0.0898, 0.3155, 0.25], ["Eu", "12i", 0.1081, 0.7729, 0.6038], ["Mg", "2b", 0, 0, 0], ["B", "4f", "1/3", "2/3", 0.5313], ["B", "12i", 0.1357, 0.5019, 0.6999], ["B", "12i", 0.1386, 0.7328, 0.0377], ["B", "12i", 0.1447, 0.628, 0.1318], ["O", "4f", "1/3", "2/3", 0.5886], ["O", "6h", 0.4254, 0.3911, 0.25], ["O", "12i", 0.0259, 0.3968, 0.6538], ["O", "12i", 0.0858, 0.8592, 0.0527], ["O", "12i", 0.1127, 0.5926, 0.0728], ["O", "12i", 0.1796, 0.6971, 0.6939], ["O", "12i", 0.1845, 0.4806, 0.1484], ["O", "12i", 0.2042, 0.734, 0.5132], ["S", "4e", 0, 0, 0.1711]]}}, "measured": ["The calculation began from the structure of COD 4127432 (Chi et al., Journal of the American Chemical Society, 2019, doi:10.1021/jacs.9b04627)."], "notes_on_the_results": {"notes": ["Relaxed Eu₉MgB₂₀O₄₁S₂: space group P6_3/m, 146 atoms in the primitive cell, 10.81 Å³ per atom, 4.90 g/cm³", "Neighbours: Eu1 has 6 O at 2.56 to 2.79 Å and 2 S at 2.90 Å [3 more O at 3.44 to 3.50 Å]. Eu2 has 8 O at 2.44 to 2.78 Å and 1 S at 3.40 Å [2 more O at 3.17 to 3.25 Å]. Mg has 6 O at 2.16 Å [MgO₆ octahedron, angles 84 to 96°]. B1, B2 and B4 have 4 O at 1.45 to 1.51 Å. B3 has 3 O (1 at 1.38, 1 at 1.39 and 1 at 1.40 Å). O1 has 1 B at 1.46 Å and 3 Eu at 2.44 Å. O2, O6 and O7 have 2 B at 1.49 to 1.51 Å (113 to 126° apart) and 2 Eu at 2.56 to 2.79 Å. O3 and O8 have 2 B at 1.40 to 1.50 Å (129 to 132° apart) and 1 Eu at 2.44 to 2.52 Å. O4 has 1 B at 1.38 Å, 1 Mg at 2.16 Å and 2 Eu at 2.51 and 2.61 Å. O5 has 2 B at 1.39 and 1.51 Å (125° apart) and 1 Eu at 2.78 Å. S has 6 Eu (3 at 2.90 and 3 at 3.40 Å). The shortest Eu–B distance is 3.07 Å and Eu–Mg 3.63 Å.", "DFT ends in this structure both from the starting structure and from a learned potential's guess.", "Formation energy: −2.457 eV per atom, from hcp Eu (space group P6_3/mmc, ferromagnetic in RPBE; RPBE puts this form 24 meV per atom lower than bcc Eu), hcp Mg (space group P6_3/mmc), α-rhombohedral B (space group R-3m), O₂ molecules and orthorhombic S₈ (space group Fddd).", "A moment of about 6 μB marks Eu as trivalent, or nearly so. The real trivalent ion has no moment in its ground state, since its orbital moment, which is left out here, cancels its spin. Functionals also tend to put its one empty majority-spin 4f level too low, which can make a gap far too narrow.", "Magnetism: undecided, since a doubled cell would be over our limit of 160 atoms, and so no order that alternates from cell to cell was tried. The results here are for the lowest order that was found without doubling the cell, which is ferromagnetic, with a net moment of 57.00 μB per formula unit (μ₀M = 0.842 T). There too, the lowest states are too close to rank with confidence. The pairs that S bridges at over 140° are Eu–S–Eu at 6.18 Å (158°). The moments within atomic spheres, whose radii are about 0.4 of each atom's shortest bond and so grow with it, are Eu1 6.37, Eu2 6.25, O1 −0.04, S −0.29 μB.", "This is the lowest state found from 77 collinear starts. On the structure relaxed from parallel spins, rougher runs with fewer k-points give the states these energies in meV per Eu, by the share of pairs that are opposed: parallel, 0; none of Eu1–Eu2 at 4.09 Å, all of Eu2–Eu2 at 5.74 Å and none of Eu1–Eu2 at 6.18 Å, +0.4; 1/4 of Eu1–Eu2 at 4.09 Å, half of Eu2–Eu2 at 5.74 Å and 1/4 of Eu1–Eu2 at 6.18 Å, +2.4; all of Eu1–Eu2 at 4.09 Å, none of Eu2–Eu2 at 5.74 Å and all of Eu1–Eu2 at 6.18 Å, +8.6. With the full k-points, and relaxed only where that promised a gain, the best other state lies 0.4 meV per Eu higher. The list leaves out further states, from +3.9 up.", "Band gap (RPBE): none, or under 0.05 eV. Its Fermi level lies about 0.3 eV below a gap of about 3.0 eV, with 12 holes between them for every 146 atoms. The density of states at the Fermi level, averaged over about 0.1 eV, is 0.93 per eV per atom. Its spin polarisation is 100%, in favour of the majority spin. It is a half-metal: the minority spin has a gap of 4.32 eV, with the Fermi level 0.54 eV above the gap's lower edge."], "on_the_method": {"caveats": ["A moment of about 6 μB marks Eu as trivalent, or nearly so. The real trivalent ion has no moment in its ground state, since its orbital moment, which is left out here, cancels its spin. Functionals also tend to put its one empty majority-spin 4f level too low, which can make a gap far too narrow."]}}, "run_times": {"this_calculation": ["The learned potential PET-OMat, first guess at the structure, which DFT may not use (146 atoms): 31 s on 4 vCPUs (AMD EPYC).", "RPBE single point, 82 runs (146 atoms, spin-polarised): from 50 s (9 k-points) to 14 min (32 k-points, light settings) on 16 vCPUs, summing to 8.0 h.", "RPBE relaxation, 2 runs (146 atoms, spin-polarised, 8 steps): 3.7 min (32 k-points) and 3.8 min (50 k-points) on 16 vCPUs (AMD EPYC).", "RPBE single point with band energies, 2 runs (146 atoms, 72 k-points, spin-polarised): 9.2 min (bands at 28 k-points) and 9.9 min (bands at 48 k-points) on 16 vCPUs (Intel Xeon).", "Together these used 136 vCPU-hours."]}}